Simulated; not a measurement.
{"formula": "La5Ga2Si", "space_group": "I4/mcm", "property": "plasma frequency and Fermi velocity", "method": {"name": "r²SCAN", "program": "The DFT code and BoltzTraP2 26.3.1", "known_error": "In our tests on 28 metals, its plasma frequencies missed the measured ones by 13% in the median and were mostly too high, most of all in the magnets Fe and FeSn, at 1.7 and 2.6 times the measured."}, "notes": ["BoltzTraP2 interpolated the bands from 834 irreducible k-points. The sums over the Fermi surface are at 300 K, without spin–orbit coupling. The plasma frequency is Drude's, unscreened. All electrons are taken to have one mean free path λ, which isn't calculated. Correlations that make electrons heavier are left out.", "These are the figures of the magnetic order that is given, and can change much with that order.", "The remaining notes are on the crystal's structure and ground state.", "r²SCAN can give a metal moments that are too large, or that the real one lacks, and can choose the wrong order."], "structure": {"cell": {"a": 8.288, "c": 13.63}, "sites": [["La", "4c", 0, 0, 0], ["La", "16l", 0.1742, 0.6742, 0.1506], ["Ga", "8h", 0.3821, 0.8821, 0], ["Si", "4a", 0, 0, 0.25]], "relaxed_in": "r²SCAN", "starting_structure": "a calculated one from the Alexandria database"}, "values": {"plasma_frequency_eV": 1.83, "rms_fermi_velocity_1e5_m_per_s": 2.16, "resistivity_times_mean_free_path_1e-16_ohm_m2": 34.5, "lowest_plasma_frequency_eV": 1.78, "highest_plasma_frequency_eV": 1.94, "resistivity_times_mean_free_path_along_best_axis_1e-16_ohm_m2": 31.8, "resistivity_times_mean_free_path_along_worst_axis_1e-16_ohm_m2": 36.0, "spin_polarisation_of_current_percent": -10}, "ground_state": {"method": "r²SCAN", "program": "dft", "energy_above_hull_meV_per_atom": 17, "magnetic_order": "ferromagnetic"}, "notes_on_the_results": {"notes": ["The plasma frequency is 1.78 eV in the ab plane and 1.94 along c, with a root mean square of 1.83.", "The resistivity times λ is 36.0 × 10⁻¹⁶ Ω m² in the ab plane and 31.8 along c, with a harmonic mean of 34.5.", "The mean plasma frequency is 1.23 eV for the majority spin and 1.36 eV for the minority spin, which add in squares. In these sums the two spins have 0.37 and 0.43 states per eV and atom, with root-mean-square velocities of 2.13 and 2.19 × 10⁵ m/s. With one relaxation time, the current's spin polarisation is 10%, in favour of the minority spin."]}, "run_times": {"this_property": ["r²SCAN single point with band energies, 10 runs (16 atoms, 200 k-points, spin-polarised): from 46 s (bands at 27 k-points) to 3.1 min (bands at 320 k-points) on 16 vCPUs (AMD EPYC), summing to 19 min.", "BoltzTraP2, band interpolation and Boltzmann transport, 5 runs (16 atoms): from 4 s (23 bands, 50 irreducible k-points) to 12 s (24 bands, 834 irreducible k-points) on 4 vCPUs (AMD EPYC), summing to 32 s.", "Together these used 5.0 vCPU-hours."]}}